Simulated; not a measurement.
{"formula": "Pd8GaSi2", "space_group": "C2/m", "property": "electric field gradients and quadrupole couplings", "method": {"name": "r²SCAN", "program": "our DFT code", "known_error": "In our tests on 74 crystals, 83 quadrupole couplings of various elements lay typically 10% from the measured ones, and within 25% four times in five, though small ones can be far off."}, "notes": ["The gradients are for atoms at rest. Vzz is the tensor's principal value of largest size. A coupling is the size of eQVzz/h, for the isotope's tabulated quadrupole moment Q (Stone, IAEA, INDC(NDS)-0833, 2021). A site's number counts its element's sites in the structure's order."], "caution": "Some of these results are doubtful; see the notes after them.", "values": {"sites": {"Pd1": {"Vzz_1e21_V_per_m2": -3.55, "asymmetry": 0.41, "isotope": "105Pd", "quadrupole_coupling_size_MHz": 56.7, "highest_NQR_line_MHz": 16.5}, "Pd2": {"Vzz_1e21_V_per_m2": 1.05, "asymmetry": 0.73, "isotope": "105Pd", "quadrupole_coupling_size_MHz": 16.7, "highest_NQR_line_MHz": 4.61}, "Pd3": {"Vzz_1e21_V_per_m2": -1.89, "asymmetry": 0.98, "isotope": "105Pd", "quadrupole_coupling_size_MHz": 30.2, "highest_NQR_line_MHz": 8.02}, "Pd4": {"Vzz_1e21_V_per_m2": 5.8, "asymmetry": 0.07, "isotope": "105Pd", "quadrupole_coupling_size_MHz": 92.6, "highest_NQR_line_MHz": 27.8}, "Ga": {"Vzz_1e21_V_per_m2": 4.55, "asymmetry": 0.27, "Vzz_axis": "at 85° to its shortest bond (to Pd)", "isotope": "69Ga", "quadrupole_coupling_size_MHz": 18.8, "highest_NQR_line_MHz": 9.52}, "Si": {"Vzz_1e21_V_per_m2": -0.74, "asymmetry": 0.71}}}, "structure": {"cell": {"a": 14.546, "b": 3.955, "c": 5.91, "beta": 108.98}, "sites": [["Pd", "4i", 0.0942, 0, 0.4708], ["Pd", "4i", 0.1745, 0, 0.9654], ["Pd", "4i", 0.2999, 0, 0.6867], ["Pd", "4i", 0.4688, 0, 0.227], ["Ga", "2a", 0, 0, 0], ["Si", "4i", 0.3187, 0, 0.3059]], "relaxed_in": "r²SCAN", "starting_structure": "a calculated one from the Alexandria database"}, "ground_state": {"method": "r²SCAN", "program": "our DFT code", "energy_above_hull_meV_per_atom": 34, "magnetic_order": "none"}, "notes_on_the_results": {"notes": ["By Löwdin's projections, Ga's p orbital along the axis of Vzz holds 0.74 electrons, and the two across it 0.76 each on average. These counts move charge from anions to cations, so they compare only between sites with like neighbours, and to about 0.03 electron. In our tests an imbalance of under 0.2 electron followed the gradient poorly.", "The gradient at Pd1, Pd2, Pd3 and Pd4 is what is left of large parts that cancel. In our repeats of gradients over 0.3 × 10²¹ V/m² that passed our other checks, our DFT code's and VASP's sizes differed by over a quarter at 3 of 36 sites of Pd and 12 of 55 of Pt.", "At Pd1, Pd2, Pd3, Pd4 and Si, a coarser mesh of k-points may change the gradient by up to a quarter, or by 0.04 × 10²¹ V/m² where it is small.", "Where the asymmetry is near 1, Vzz's sign and axis say little."]}, "run_times": {"this_property": ["Our DFT code, r²SCAN single point with electric field gradients, 2 runs (11 atoms): 18 s (588 k-points) and 32 s (1,296 k-points) on 16 vCPUs (AMD EPYC).", "Our DFT code, r²SCAN single point (11 atoms, 588 k-points): 16 s on 16 vCPUs (AMD EPYC).", "Together these used 18 vCPU-minutes."]}}